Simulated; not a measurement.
{"material": "amorphous Ge₂₁Sn₁₂Se₆₇", "family": "selector and phase-change alloys", "design": {"base": "Se", "second": "Ge", "second_percent": 21, "third": "Sn", "third_percent": 12, "fourth": null, "fourth_percent": 0}, "nominal_atomic_percent": {"Ge": 21.0, "Se": 67.0, "Sn": 12.0}, "method": "A learned potential (a NEP) cooled 6 melts of about 100 atoms (starting temperature 1200 K) at 0.7 K/ps, under 0.3 GPa, and another, PET-MAD, annealed them. r²SCAN+rVV10 then relaxed each glass's atoms and volume at 0 K. The melts were cooled under a load, which was chosen to bring six trial glasses near their measured densities. So fast a quench leaves more disorder than a real glass has, and the composition may really crystallise or unmix. VASP then calculated the cells in r²SCAN+rVV10 at one k-point, without spin. A cell counts as relaxed if no force is over 0.15 eV/Å. A learned potential proposes how the ions follow a strain or a field, and directions in which it slides are pinned. That can leave one cell's modulus a fifth too high. The moduli are Voigt's averages, an upper bound. Neighbours are counted within 0.4 Å of the sum of their covalent radii but not across four-membered rings, and their means are over the atoms. The mean bond length averages each kind of bond's median. The formation energy is from the elements' crystals and molecules, whose runs had their own cutoff and k-meshes, with no correction. The electrons' responses are plain r²SCAN's. The spectrum is of independent electrons on a finer mesh, with the empty bands raised by HSE06's shift. Tauc's line is fitted where α is 100,000 to 400,000 per cm. The index is at 1550 nm, from that spectrum alone. The index leaves out the defects' absorption, below the Tauc gap or under 0.25 eV in r²SCAN. A nearly gapless cell's index can be a fifth from the others'.", "check_against_measurements": {"summary": "Against measurements on chalcogenide films and glasses, this method's mean error, and its root-mean-square error in a change, were: density 3% low and 4% (32 cases, and 1 with no value); Young's modulus 14% low and 20% (32 cases); index 7% high and 11% (18 cases); dielectric constant κ 4% high and 24% (8 cases, and 2 with no value); Tauc gap 22% low and 29% (27 cases). Over amorphous materials of all sorts, they were 1% high and 2% for 50 bond lengths, and 1% high and 13% for 53 coordination numbers. Between like materials the Tauc gap did no better than predicting no change. There were too few cases to judge dielectric constant κ. No formation energy or thermal conductivity was compared.", "properties": {"density": {"bar": "met", "least_change_taken_as_resolved": "10%"}, "Young's modulus": {"bar": "missed, with an error in a change of 20%, against a bar of 13% and 44% for predicting no change", "least_change_taken_as_resolved": "22%"}, "refractive index": {"bar": "missed, with an error in a change of 11%, against a bar of 3.5% and 22% for predicting no change", "least_change_taken_as_resolved": "13%"}, "mean bond length": {"bar": "missed, with an error in a change of 2.7% among films, against a bar of 2% and 22% for predicting no change", "least_change_taken_as_resolved": "4%"}, "mean coordination number": {"bar": "missed, with an error in a change of 13% (15% among films), against a bar of 10% and 69% for predicting no change", "least_change_taken_as_resolved": "17%"}}, "failed": {"Tauc gap, between like materials": "an error in a change of 29%, against a bar of 9% and 24% for predicting no change"}}, "remarks": ["Tauc's line is fitted to the cells' mean r²SCAN spectrum of independent electrons, raised by that much, where α is 100,000 to 400,000 cm⁻¹."], "density_g_per_cm3": {"mean": 4.478, "standard_error": 0.023, "cells": 6}, "youngs_modulus_gpa": {"mean": 17.438, "standard_error": 0.678, "cells": 6}, "refractive_index": {"mean": 2.586, "standard_error": 0.008, "cells": 4}, "static_dielectric_constant": {"mean": 10.174, "standard_error": 0.107, "cells": 4}, "tauc_gap_ev": {"mean": 1.355, "standard_error": 0.023, "cells": 4}, "mean_coordination": {"mean": 2.63, "standard_error": 0.009, "cells": 6}, "mean_bond_length_angstrom": {"mean": 2.445, "standard_error": 0.002, "cells": 6}, "formation_energy_ev_per_atom": {"mean": -0.23, "standard_error": 0.001, "cells": 6}, "reuss_lower_bound_on_youngs_modulus_gpa": 14.027, "neighbours": {"Ge": {"Se": {"number": 3.976, "median_distance_angstrom": 2.382}}, "Se": {"Ge": {"number": 1.246, "median_distance_angstrom": 2.382}, "Se": {"number": 0.174, "median_distance_angstrom": 2.355}, "Sn": {"number": 0.629, "median_distance_angstrom": 2.582}}, "Sn": {"Se": {"number": 3.514, "median_distance_angstrom": 2.582}}}, "spectrum": {"note": "Near and below the gap it includes the defect states that so fast a quench leaves.", "photon_energy_ev": [0.4, 0.9, 1.4, 1.9, 2.4, 2.9, 3.4, 3.9, 4.4], "epsilon_2": [0.0, 0.0, 0.084, 0.75, 2.738, 4.705, 5.489, 5.827, 6.503]}, "notes_on_the_results": {"remarks": ["HSE06's highest filled and lowest empty levels at Γ, which may be a defect's, lie 1.66, 1.22, 1.48, 1.56 eV apart in the cells. It puts the six levels on each side of the gap 0.53 eV further apart, on average, than r²SCAN does.", "The cells' own indices are 2.596, 2.572, 2.604, 2.573, and those cells' mean density is 4.457 g/cm³."]}, "run_times": ["melt and quench on a learned NEP in LAMMPS, and an anneal on PET-MAD-S 1.6, 6 runs (100 atoms): 901 to 938 s each on 4 vCPUs (AMD EPYC).", "r²SCAN+rVV10 relaxation in VASP, 6 runs (100 atoms): 411 to 2,035 s each on 16 vCPUs (AMD EPYC).", "r²SCAN response to a field in VASP, 4 runs (100 atoms): 1,287 to 2,552 s each on 16 vCPUs (AMD EPYC).", "r²SCAN+rVV10 force constants in VASP, 4 runs (100 atoms): 500 to 876 s each on 16 vCPUs (AMD EPYC).", "r²SCAN+rVV10 elastic constants in VASP, 6 runs (100 atoms): 690 to 1,706 s each on 16 vCPUs (AMD EPYC, Intel Xeon).", "HSE06 levels in VASP, 4 runs (100 atoms): 242 to 1,123 s each on 16 vCPUs (AMD EPYC).", "r²SCAN optical spectrum in VASP, 4 runs (100 atoms): 397 to 886 s each on 16 vCPUs (AMD EPYC, Intel Xeon)."]}